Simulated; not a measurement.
{"formula": "La10Se19", "space_group": "P4_2/n", "property": "point defect", "of": {"defect": "Br on Se's site", "site": ["Se", "2a", 0.25, 0.25, 0.25]}, "method": {"name": "r²SCAN+rVV10 supercell at one k-point, searched from several starting structures in PBEsol, corrected for its size, and set against HSE06's band edges", "program": "VASP 6.6.1, with our DFT code for the band edges and the permittivity, and pydefect 0.10.1 for the correction"}, "notes": ["Charges from +1 to −1 were calculated, in a supercell of 58 atoms whose images lie 9.5 Å apart. There, at one mean-value k-point, away from Γ, VASP relaxed twelve defect structures with PBEsol, and then, with r²SCAN+rVV10, the best at each charge that the defect held. A relaxation stops, often at its first step in the second functional, once it is predicted to gain under 4 meV more in the first or 8 meV in the second, and that gain is counted. One that runs out of steps may have up to 50 meV left. The size correction (after Kumagai and Oba) uses a static permittivity of 16 to 29 by axis. Of three sites it is on the one that is lowest at a charge of +1, by 0.16 and 0.38 eV in PBEsol. Its other charges were started only there, and on another site its levels may differ. Of the six sites that Se has, only three were calculated.", "Only the nearest neighbours are listed, so longer bonds may be left out."], "caution": "Some of these results are doubtful; see the notes after them.", "values": {"host_band_gap_eV": 1.05, "stable_charges": [1, 0], "transition_levels": [{"charges": "+1/0", "above_valence_band_eV": 1.04, "below_conduction_band_eV": 0.01, "kind": "shallow donor"}], "formation_energy_with_fermi_level_at_valence_band_top_eV": {"+1": -0.38, "0": 0.66}, "formation_energy_with_fermi_level_in_mid_gap_eV": 0.14, "growth_for_these_energies": {"favours_the_defect": "most", "chemical_potentials_from_elements_at_0_K_eV": {"Br": -1.36, "Se": -0.52}, "in_equilibrium_with": ["solid La₂Se₃ (structure by analogy)", "solid LaBr₃ from the Materials Project"]}}, "structure": {"origin_choice": 2, "cell": {"a": 9.462, "c": 17.107}, "sites": [["La", "4e", 0.75, 0.25, 0.1153], ["La", "8g", 0.043, 0.1528, 0.3795], ["La", "8g", 0.0543, 0.1482, 0.8964], ["Se", "2a", 0.25, 0.25, 0.25], ["Se", "4e", 0.75, 0.25, 0.4341], ["Se", "8g", 0.028, 0.6786, 0.2504], ["Se", "8g", 0.0486, 0.1522, 0.0736], ["Se", "8g", 0.0525, 0.1488, 0.5631], ["Se", "8g", 0.0708, 0.6145, 0.7492]], "relaxed_in": "r²SCAN+rVV10", "starting_structure": "a calculated one from the Materials Project"}, "ground_state": {"method": "r²SCAN+rVV10", "program": "our DFT code", "energy_above_hull_meV_per_atom": 0, "magnetic_order": "none"}, "notes_on_the_results": {"notes": ["Aligned by the mean electrostatic potential, HSE06's valence-band top lies 0.20 eV below r²SCAN+rVV10's, and its conduction-band bottom 0.06 eV above r²SCAN+rVV10's, whose gap is 0.79 eV with the supercell's settings. Unless it is said below, a deep level stays put while those edges move, so its depth changes by that edge's shift.", "The level (+1/0) is shallow: no deeper state of its electron was found by a search that began in PBEsol, and a hydrogen-like model with a calculated band mass of 0.43 free-electron masses binds it by roughly 0.01 eV.", "At a charge of +1, it has 4 La at 3.17 Å and 8 Se at 3.35 to 3.66 Å, where Se had 4 La at 3.10 Å and 8 Se at 3.29 to 3.69 Å.", "Much of the conduction-band bottom lies on La, whose 4f levels r²SCAN+rVV10 misplaces, so the defect's levels are less sure than usual. At a charge of −1 the extra electrons spread widely from each of the search's usual starting structures that settled in PBEsol, whose conduction band lies too low. So four distorted starting structures were relaxed again at a k-point where that band lies 0.37 eV higher. The lowest structure that kept those electrons localised wasn't the best at that charge back at the usual k-point. A DX centre isn't ruled out.", "With the Fermi level at the valence-band top, the formation energy is 2.49 eV at a charge of −1. By these runs that charge is never stable, and in a larger cell the defect may not keep it.", "Br₂ is taken as no richer than at 1000 K and 1 bar, and all else is at 0 K. With the Fermi level less than 0.38 eV above the valence-band top its energy is below zero, so it would form until it had pushed the Fermi level back.", "The remaining notes are on the crystal's structure and ground state.", "At its size, the gap in r²SCAN+rVV10 is typically 20 to 40% too narrow, by our tests, and can be under half the real one."], "on_the_method": {"known_error": "Twenty donors' levels were 0.15 eV from measured ones on average, but the seven deeper than 0.1 eV were 0.4 off and the worst 1.4; formation energies were 0.5 eV off for Schottky and Frenkel pairs, nearly all in halides, and a like calculation of neutral oxygen vacancies was 0.8 eV off."}}, "run_times": {"this_property": ["Our DFT code, r²SCAN single point, 2 runs (58 atoms): 16 s (8 k-points) and 30 s (36 k-points) on 16 vCPUs (AMD EPYC).", "Our DFT code, r²SCAN single point with band energies, 6 runs (58 atoms, 18 k-points): from 30 s (bands at 4 k-points) to 71 s (bands at 25 k-points) on 16 vCPUs, summing to 5.2 min.", "Our DFT code, HSE06 single point with band energies (58 atoms, 4 k-points, bands at 2 k-points): 34 min on 32 vCPUs (AMD EPYC).", "Our DFT code, r²SCAN DFPT Γ-point phonons, permittivity and Born charges with their ground state (58 atoms, 18 k-points, further k-points of its own for the field's response): 15 min on 16 vCPUs (AMD EPYC).", "pydefect, finite-size charge corrections, 13 runs: 2 to 3 s each on 4 vCPUs (AMD EPYC), summing to 34 s.", "Its runs, timed or not, include those on the perfect crystal, and any on an element, but not those behind its hull of competing phases."]}}